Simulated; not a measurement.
{"title": "Selective deposition: binding and first reactions of Si₂Cl₆ [hexachlorodisilane] on methylated amorphous SiO₂ (a model of SiOCH), with 2.8 Si–CH₃ and 1.4 OH per nm²", "notation": "A star marks what is bound to the surface. SiCl₃ is trichlorosilyl.", "series": [{"series": "Selective deposition: Si₂Cl₆ [hexachlorodisilane] on each surface", "what_changes": "the surface"}, {"series": "Selective deposition: each precursor on methylated amorphous SiO₂ (a model of SiOCH), with 2.8 Si–CH₃ and 1.4 OH per nm²", "what_changes": "the precursor"}], "method": {"slab": "The slab was cut from a glass that the learned potential PET-MAD-S 1.6 quenched from the melt, and that r²SCAN+rVV10 relaxed to zero stress. Its lower part is held, and the cut bonds there are capped with H or OH. That potential chose which silanols to condense, and CH₃ then took the place of four of the six OH that were left. One OH lies in the open, and the other is sheltered, on a Si that also bears a CH₃. r²SCAN+rVV10 relaxed that, and found none of a learned potential's annealed forms lower. For this record DFT relaxed all but the 34 held atoms of the slab's 109 (Si₂₉C₄H₂₀O₅₆), in a periodic cell of 12.05 by 12.04 Å at 91° (1.45 nm²) that is 32.5 Å high.", "dft": "Plane-wave PAW DFT, with a cutoff of 540 eV (around which the plane waves fade out), the Γ point alone, Gaussian smearing of 0.01 eV and a dipole correction. Each gas is one molecule in a box, at the same cutoff. Structures were converged on r²SCAN+rVV10's own forces, to 0.03 eV/Å unless a doubt says otherwise, by our optimiser, in which a learned potential only chooses the next point. Each energy is then a single point with a search for lower electronic states, magnetic ones included. The values in HSE06-D3(BJ), optB88-vdW, rev-vdW-DF2 and ωB97M-V are such single points on r²SCAN+rVV10's structures, and not those methods' own minima or saddles.", "search_for_poses": "Poses of the whole molecule were proposed by the learned potential PET-MAD-S 1.6.0 and another learned potential, from 240 starts and by brief heating. DFT relaxed 6 of the lowest. The bound state is the lowest that stayed whole, of those and of the reactions' own starts, and a lower one may exist.", "search_for_reactions": "The sorts of reaction were chosen by rule, from the molecule's groups and the face's sites. Each was searched with the potential PET-MAD (PET-MAD-S 1.6, learned from r²SCAN without spin), with D3(BJ) added, from many docked starts at a few sites of each kind and from the lowest poses, by climbing from half-made bonds and by driving them. A second search with a learned potential proposed further paths. DFT followed the likeliest paths of the likeliest sorts, going by their tops and by how firmly their products are held. A product is its own path's, and a lower one may lie at another site. A saddle has a negative curvature in DFT, and was followed down on both sides. No barrier was searched for between the gas, the bound state and a path's own start. A lower path, or another reaction altogether, may exist.", "warnings": "The optimiser's points go through the program's interface for dynamics, which can warn of a trajectory's energy whenever the search jumps to an unrelated structure. A real change of electronic state at a given structure shows against its single point, and is then listed as a doubt.", "states": "All of these are r²SCAN+rVV10's, unless a key names another method. An atom's number is its place in the cell, and a bonded neighbour is any atom within about 1.3 times the sum of the covalent radii, which at a saddle can be a mere contact. Energies count from the surface before the step, with any arriving gas far away. An imaginary wavenumber is from DFT's curvature along a direction that the optimiser's model gave, so its size is a lower limit. A slab's gap and edges are those of the whole thin slab at its k-points, surface states and underside included, so they aren't the material's own. Where a molecule has no bound empty level, its LUMO is a state of its box. The dipole is the whole cell's, and is positive where its positive end is on top. Lists of vibrations hold the other atoms still, and so can give a smaller imaginary one. Positions are those of the molecule and the atoms that hold it, with the vacuum along +z."}, "known_errors": ["This method's transition states missed our check against measurements: r²SCAN+rVV10 put 18 of 19, mostly of small molecules on silicon and metals, lower against the gas than experiments do, and was off by 0.38 eV on average (76% of their mean size, or 3.7 decades in a rate at 250 °C), and rev-vdW-DF2 by 0.30 eV (59%). A second check judged r²SCAN+rVV10's mean errors by pass marks that we fixed beforehand. Its measurements are mostly of small molecules, and its desorptions mostly of weakly bound ones, near 200 K. The 55 free-energy barriers to desorption from metals were 22% off, mostly too high, which passes, but is no better than guessing one value for all (rev-vdW-DF2 was 30% off, mostly too low, and misses). Without Au and Ag r²SCAN+rVV10's error is 32%, which would miss. The 31 on bare oxides and graphite were 18% off, which passes (rev-vdW-DF2 was 29% off, and misses). The 20 prefactors of desorption were 1.5 decades off, mostly too high, which only just passes, but is no better than guessing one value for all. The 16 free-energy barriers to a first reaction on metals were 26% off, mostly too low, which misses (rev-vdW-DF2 was 26% off, mostly too low, and misses). The 14 free-energy barriers to a layer's decomposition on metals were 51% off, mostly too high, which misses, and is no better than guessing one value for all (rev-vdW-DF2 was 50% off, and misses). The worst was four times too high, in a perfect layer that left its fragments no free site, and 3 more layers gave no value. The 10 chances that a precursor reacts at a collision were 4.2 decades off, too high in 8, which misses, and is no better than guessing one value for all (rev-vdW-DF2 was 4.0 decades off, too high in 8, and misses). About half of those references are our estimates from the dose that saturates a face, whereas the calculation is for its best site. The 12 chances that H₂ or CH₄ reacts at a collision with a metal were 1.6 decades off, too high in 12, which passes (rev-vdW-DF2 was 1.0 decades off, too high in 10, and passes). The 43 full layers' densities were 27% off, which misses. On metals the outcome was right for 42 of 43 molecules that react on heating, and 18 of 27 that leave whole, which misses. Another 5 of its slowest cases hadn't ended. No rate was checked for a precursor of Mo, Ru or Hf, on a native oxide, or for any precursor on a layer.", "In r²SCAN+rVV10, 39 bound states moved by 0.02 eV on average (1% of the binding), and by 0.2 eV at most. The tops of 34 fastest reactions moved by 0.11 eV (11% of the barrier): four were lower by 0.1 to 0.5 eV, and three were higher, the worst by 0.8 and 1.2 eV. Once a slower reaction's top fell by 0.5 eV, which made it the fastest. Both searches share their potentials and their rules for sites, so they can miss the same path.", "Outside the rates, energies are electronic ones, extrapolated to no smearing, with no zero-point, thermal or entropy terms and no spin–orbit coupling. They hold for this slab and coverage, and the slab's size wasn't varied for this case.", "The face is one ideal slab, without steps, defects or impurities other than any that its description names, and it carries one such molecule in each cell.", "These are calculated steps on ideal slabs, and no forecast of whether or where a film grows, even where the methods agree. A rule that we built on such steps called 22 of 50 published cases of selective deposition rightly (44%), where always saying “no selectivity” gets 25.", "The SiOCH slab may not be in its lowest form. "], "doubts": ["This is one patch of 1.5 nm² of one glass, whose sites differ from each other and from other patches'. It has strained small rings, and hollows about 5 Å deep. Its methyls are all on top, where a real low-k film also has them inside, and often pores."], "binding": {"value": {"quantity": "adsorption energy, which is negative where it binds. With its sign turned it's the barrier to desorption, if none lies in the way of adsorption", "eV": {"r²SCAN+rVV10": -0.54, "HSE06-D3(BJ)": -0.71, "optB88-vdW": -0.74, "rev-vdW-DF2": -0.5, "ωB97M-V": -0.6}, "agreement": "The slab's 5 methods with dispersion agree on the sign, and span 0.24 eV, or 44% of r²SCAN+rVV10's value."}, "relaxed_poses_above_the_lowest_in_r²SCAN+rVV10_eV": "0.00, 0.01, 0.01, 0.02, 0.02, 0.04. These are the relaxations' own energies, before any search for a lower magnetic state.", "held_by": "1 hydrogen bond between its Cl and the face's H", "shortest_distances_Å": {"its Cl to the face's H": 2.6}, "states": {"the surface alone": {"bonded_neighbours_Å": {"O73": "Si75 1.61, Si67 1.63", "H107": "O106 0.96"}, "bader_charges_e": {"O73": -1.67, "H107": 0.61}, "gap_eV": {"r²SCAN+rVV10": 6.29, "HSE06-D3(BJ)": 7.33}, "band_edges_from_the_vacuum_eV": {"r²SCAN+rVV10": {"highest_filled": -7.73, "lowest_empty": -1.43}, "HSE06-D3(BJ)": {"highest_filled": -8.57, "lowest_empty": -1.24}}, "dipole_e_Å": -0.13}, "the free molecule": {"bonded_neighbours_Å": {"Cl111": "Si112 2.03", "Cl113": "Si112 2.03", "Cl117": "Si110 2.03"}, "bader_charges_e": {"Cl111": -0.76, "Cl113": -0.76, "Cl117": -0.76}, "homo_lumo_gap_eV": {"r²SCAN+rVV10": 6.07, "HSE06-D3(BJ)": 6.81}}, "the bound molecule": {"bonded_neighbours_Å": {"O73": "Si75 1.61, Si67 1.63", "H107": "O106 0.96", "Cl111": "Si112 2.03", "Cl113": "Si112 2.05", "Cl117": "Si110 2.02"}, "bader_charges_e": {"O73": -1.67, "H107": 0.61, "Cl111": -0.75, "Cl113": -0.76, "Cl117": -0.75, "sum over the atoms from the gas": 0.02}, "gap_eV": {"r²SCAN+rVV10": 5.97, "HSE06-D3(BJ)": 6.75}, "dipole_e_Å": -0.14}}, "vibrations": {"method": "r²SCAN+rVV10, harmonic, with imaginary wavenumbers written as negative", "moving_atoms": "Cl6Si2", "zero_point_energy_less_the_reactants_eV": 0.01, "wavenumbers_per_cm": [622, 606, 597, 587, 570, 452, 348, 239, 209, 208, 175, 173, 128, 123, 122, 66, 57, 47, 36, 34, 29, 24, 19, 16]}, "positions_Å": "Si67 15.59 -1.76 13.96; O73 14.50 -2.55 14.87; Si75 13.37 -3.56 14.34; O106 11.28 0.71 15.79; H107 11.32 1.49 16.35; Si110 15.40 0.20 18.59; Cl111 14.68 2.08 15.58; Si112 14.66 2.17 17.60; Cl113 12.75 2.48 18.28; Cl114 15.81 3.74 18.22; Cl115 17.37 -0.13 18.20; Cl116 15.16 0.40 20.60; Cl117 14.27 -1.34 17.90"}, "reactions": [{"sort": "exchange of its Cl with the face's O–H", "equation": "O–H* + Si₂Cl₆ → O–Si(SiCl₃)Cl₂* + HCl", "reacting_bonds": {"where_the_path's_search_began": "at an OH bonded to one Si, with that group's own hydrogen", "bonds_to_form": ["H107–Cl117", "Si110–O106"], "bonds_to_break": ["O106–H107", "Si110–Cl117"]}, "outcome": "One saddle was found on the path.", "values": [{"quantity": "barrier, from the bound molecule to the highest saddle", "eV": {"r²SCAN+rVV10": 0.83, "HSE06-D3(BJ)": 0.9, "optB88-vdW": 0.89, "rev-vdW-DF2": 0.84, "ωB97M-V": 0.89}, "agreement": "The slab's 5 methods with dispersion span 0.07 eV, or 8% of r²SCAN+rVV10's value."}, {"quantity": "energy of the highest saddle, from the reactants apart", "eV": {"r²SCAN+rVV10": 0.29, "HSE06-D3(BJ)": 0.19, "optB88-vdW": 0.15, "rev-vdW-DF2": 0.34, "ωB97M-V": 0.29}, "agreement": "The slab's 5 methods with dispersion agree on the sign, and span 0.19 eV, or 66% of r²SCAN+rVV10's value."}, {"quantity": "reaction energy with all the products on the surface, from the reactants apart", "eV": {"r²SCAN+rVV10": -0.75, "HSE06-D3(BJ)": -0.89, "optB88-vdW": -0.96, "rev-vdW-DF2": -0.67, "ωB97M-V": -0.85}, "agreement": "The slab's 5 methods with dispersion agree on the sign, and span 0.29 eV, or 39% of r²SCAN+rVV10's value."}, {"quantity": "reaction energy with the by-product in the gas, from the reactants apart", "eV": {"r²SCAN+rVV10": -0.6, "HSE06-D3(BJ)": -0.75, "optB88-vdW": -0.77, "rev-vdW-DF2": -0.55, "ωB97M-V": -0.69}, "agreement": "The slab's 5 methods with dispersion agree on the sign, and span 0.22 eV, or 37% of r²SCAN+rVV10's value."}, {"quantity": "desorption energy of the by-product, which includes the surface's relaxation afterwards, with no barrier searched for", "eV": {"r²SCAN+rVV10": 0.15, "HSE06-D3(BJ)": 0.14, "optB88-vdW": 0.19, "rev-vdW-DF2": 0.12, "ωB97M-V": 0.16}, "agreement": "The slab's 5 methods with dispersion agree on the sign, and span 0.07 eV, or 47% of r²SCAN+rVV10's value."}], "notes": ["Where two minima follow each other on the path, the saddle between them wasn't located. They can differ in conformation or in bonding."], "states": [{"state": "the path's start", "is": "a minimum", "energy_eV": -0.53, "lengths_Å": {"H107–Cl117": 2.47, "Si110–O106": 4.11, "O106–H107": 0.96, "Si110–Cl117": 2.05}, "bonded_neighbours_Å": {"O106": "H107 0.96, Si71 1.61", "H107": "O106 0.96", "Si110": "Cl115 2.03, Cl116 2.04, Cl117 2.05, Si112 2.34", "Cl117": "Si110 2.05"}, "bader_charges_e": {"O106": -1.45, "H107": 0.61, "Si110": 2.25, "Cl117": -0.75, "sum over the atoms from the gas": 0.03}, "gap_eV": {"r²SCAN+rVV10": 5.9, "HSE06-D3(BJ)": 6.76}, "dipole_e_Å": -0.19}, {"state": "intermediate 1", "is": "a minimum", "energy_eV": -0.52, "lengths_Å": {"H107–Cl117": 3.63, "Si110–O106": 3.43, "O106–H107": 0.96, "Si110–Cl117": 2.03}}, {"state": "the saddle", "is": "a saddle", "energy_eV": 0.29, "lengths_Å": {"H107–Cl117": 1.8, "Si110–O106": 1.78, "O106–H107": 1.04, "Si110–Cl117": 2.5}, "angles_deg": {"O106–H107–Cl117": 131, "Si110–Cl117–H107": 58, "H107–O106–Si110": 98, "Cl117–Si110–O106": 73}, "imaginary_wavenumber_per_cm": 109, "bonded_neighbours_Å": {"O106": "H107 1.04, Si71 1.70, Si110 1.78", "H107": "O106 1.04", "Si110": "O106 1.78, Cl116 2.04, Cl115 2.11, Cl117 2.50, Si112 2.34", "Cl117": "Si110 2.50"}, "bader_charges_e": {"O106": -1.57, "H107": 0.63, "Si110": 2.2, "Cl117": -0.67}, "gap_eV": {"r²SCAN+rVV10": 5.05, "HSE06-D3(BJ)": 5.79}, "dipole_e_Å": -0.74}, {"state": "the path's end", "is": "a minimum", "energy_eV": -0.75, "lengths_Å": {"H107–Cl117": 1.29, "Si110–O106": 1.63, "O106–H107": 2.05, "Si110–Cl117": 4.16}, "bonded_neighbours_Å": {"O106": "Si110 1.63, Si71 1.65", "H107": "Cl117 1.29", "Si110": "O106 1.63, Cl115 2.04, Cl116 2.04, Si112 2.33", "Cl117": "H107 1.29"}, "bader_charges_e": {"O106": -1.67, "H107": 0.33, "Si110": 2.35, "Cl117": -0.33}, "gap_eV": {"r²SCAN+rVV10": 6.02, "HSE06-D3(BJ)": 6.82}, "dipole_e_Å": -0.32}, {"state": "the surface after the step", "is": "a minimum", "lengths_Å": {"Si110–O106": 1.61}, "bonded_neighbours_Å": {"O106": "Si110 1.61, Si71 1.62", "Si110": "O106 1.61, Cl115 2.04, Cl116 2.04, Si112 2.33"}, "bader_charges_e": {"O106": -1.68, "Si110": 2.43}, "gap_eV": {"r²SCAN+rVV10": 6.06, "HSE06-D3(BJ)": 6.85}, "band_edges_from_the_vacuum_eV": {"r²SCAN+rVV10": {"highest_filled": -7.74, "lowest_empty": -1.67}, "HSE06-D3(BJ)": {"highest_filled": -8.28, "lowest_empty": -1.43}}, "dipole_e_Å": -0.3}, {"state": "the leaving gas", "is": "a molecule of HCl", "lengths_Å": {"H107–Cl117": 1.28}, "bonded_neighbours_Å": {"H107": "Cl117 1.28", "Cl117": "H107 1.28"}, "bader_charges_e": {"H107": 0.29, "Cl117": -0.29}, "homo_lumo_gap_eV": {"r²SCAN+rVV10": 7.77, "HSE06-D3(BJ)": 8.29}}], "vibrations_at_its_top": {"method": "r²SCAN+rVV10, harmonic, with imaginary wavenumbers written as negative", "moving_atoms": "HCl6OSi2", "zero_point_energy_less_the_reactants_eV": -0.02, "wavenumbers_per_cm": [2476, 1118, 757, 713, 615, 599, 589, 581, 511, 423, 395, 281, 268, 217, 202, 188, 181, 164, 152, 127, 108, 106, 82, 68, 39, 32, 27, 19, 13, -103]}, "positions_Å": {"the saddle": "Si71 10.28 0.68 14.42; O106 11.36 0.93 15.72; H107 12.22 1.49 15.61; Si110 11.43 0.70 17.48; Cl111 13.94 0.92 20.07; Si112 12.91 -0.41 18.93; Cl113 11.85 -1.61 20.20; Cl114 14.18 -1.56 17.84; Cl115 9.92 -0.77 17.37; Cl116 10.50 2.31 18.33; Cl117 13.49 1.95 16.80", "the surface after the step": "Si71 10.30 0.72 14.47; O106 11.23 0.92 15.78; Si110 11.59 0.38 17.25; Cl111 13.53 3.10 18.59; Si112 13.68 1.20 17.89; Cl113 14.45 0.02 19.36; Cl114 14.93 1.18 16.28; Cl115 11.64 -1.66 17.23; Cl116 10.18 1.01 18.59"}}, {"sort": "exchange of its SiCl₃ with the face's O–H", "equation": "O–H* + Si₂Cl₆ → O–SiCl₃* + SiHCl₃", "reacting_bonds": {"where_the_path's_search_began": "at an OH bonded to one Si, with that group's own hydrogen", "bonds_to_form": ["H107–Si112", "Si110–O106"], "bonds_to_break": ["O106–H107", "Si110–Si112"]}, "outcome": "One saddle was found on the path.", "values": [{"quantity": "barrier, from the bound molecule to the highest saddle", "eV": {"r²SCAN+rVV10": 1.59, "HSE06-D3(BJ)": 1.58, "optB88-vdW": 1.54, "rev-vdW-DF2": 1.54, "ωB97M-V": 1.59}, "agreement": "The slab's 5 methods with dispersion span 0.05 eV, or 3% of r²SCAN+rVV10's value."}, {"quantity": "energy of the highest saddle, from the reactants apart", "eV": {"r²SCAN+rVV10": 1.06, "HSE06-D3(BJ)": 0.87, "optB88-vdW": 0.8, "rev-vdW-DF2": 1.05, "ωB97M-V": 1.0}, "agreement": "The slab's 5 methods with dispersion agree on the sign, and span 0.26 eV, or 25% of r²SCAN+rVV10's value."}, {"quantity": "reaction energy with all the products on the surface, from the reactants apart", "eV": {"r²SCAN+rVV10": -1.97, "HSE06-D3(BJ)": -2.11, "optB88-vdW": -2.17, "rev-vdW-DF2": -1.76, "ωB97M-V": -2.17}, "agreement": "The slab's 5 methods with dispersion agree on the sign, and span 0.41 eV, or 21% of r²SCAN+rVV10's value."}, {"quantity": "reaction energy with the by-product in the gas, from the reactants apart", "eV": {"r²SCAN+rVV10": -1.46, "HSE06-D3(BJ)": -1.41, "optB88-vdW": -1.44, "rev-vdW-DF2": -1.29, "ωB97M-V": -1.56}, "agreement": "The slab's 5 methods with dispersion agree on the sign, and span 0.27 eV, or 18% of r²SCAN+rVV10's value."}, {"quantity": "desorption energy of the by-product, which includes the surface's relaxation afterwards, with no barrier searched for", "eV": {"r²SCAN+rVV10": 0.51, "HSE06-D3(BJ)": 0.69, "optB88-vdW": 0.74, "rev-vdW-DF2": 0.47, "ωB97M-V": 0.61}, "agreement": "The slab's 5 methods with dispersion agree on the sign, and span 0.27 eV, or 53% of r²SCAN+rVV10's value."}], "states": [{"state": "the saddle", "is": "a saddle", "energy_eV": 1.06, "lengths_Å": {"H107–Si112": 2.11, "Si110–O106": 1.76, "O106–H107": 1.06, "Si110–Si112": 2.97}, "angles_deg": {"O106–H107–Si112": 148, "Si110–Si112–H107": 45, "H107–O106–Si110": 92, "Si112–Si110–O106": 75}, "imaginary_wavenumber_per_cm": 435, "bonded_neighbours_Å": {"O106": "H107 1.06, Si71 1.73, Si110 1.76", "H107": "O106 1.06", "Si110": "O106 1.76, Cl117 2.02, Cl115 2.03, Cl116 2.07", "Si112": "Cl114 2.07, Cl113 2.08, Cl111 2.11"}, "bader_charges_e": {"O106": -1.57, "H107": 0.54, "Si110": 2.94, "Si112": 1.82}, "gap_eV": {"r²SCAN+rVV10": 3.93, "HSE06-D3(BJ)": 4.61}, "dipole_e_Å": -0.63}, {"state": "the path's end", "is": "a minimum", "energy_eV": -1.97, "lengths_Å": {"H107–Si112": 1.47, "Si110–O106": 1.6, "O106–H107": 3.26, "Si110–Si112": 4.64}, "bonded_neighbours_Å": {"O106": "Si110 1.60, Si71 1.63", "H107": "Si112 1.47", "Si110": "O106 1.60, Cl117 2.02, Cl115 2.02, Cl116 2.03", "Si112": "H107 1.47, Cl114 2.02, Cl111 2.03, Cl113 2.04"}, "bader_charges_e": {"O106": -1.68, "H107": -0.66, "Si110": 3.13, "Si112": 2.96}, "gap_eV": {"r²SCAN+rVV10": 6.31, "HSE06-D3(BJ)": 7.36}, "dipole_e_Å": -0.31}, {"state": "the surface after the step", "is": "a minimum", "lengths_Å": {"Si110–O106": 1.6}, "bonded_neighbours_Å": {"O106": "Si110 1.60, Si71 1.62", "Si110": "O106 1.60, Cl117 2.02, Cl115 2.02, Cl116 2.03"}, "bader_charges_e": {"O106": -1.68, "Si110": 3.13}, "gap_eV": {"r²SCAN+rVV10": 6.32, "HSE06-D3(BJ)": 7.35}, "band_edges_from_the_vacuum_eV": {"r²SCAN+rVV10": {"highest_filled": -7.89, "lowest_empty": -1.57}, "HSE06-D3(BJ)": {"highest_filled": -8.72, "lowest_empty": -1.37}}, "dipole_e_Å": -0.26}]}], "rates": {"about": "Rates are by transition-state theory, from each named method's energies on r²SCAN+rVV10's structures, with a value for each temperature. The spread is the range of the methods' logarithms. rev-vdW-DF2 and optB88-vdW are close kin, so their agreement shows little. Gases are ideal, with their translation, rigid rotation, symmetry number and spin. Calculated vibrations are r²SCAN+rVV10's harmonic ones, of the whole molecule and of the surface's light atoms that it engages. A small imaginary one counts as real, and any under 50 cm⁻¹ is raised to that. Estimated vibrations come from a rule of ours, which turns a gas's rigid motions into soft vibrations and is fitted to calculated ones, so their prefactors are only typical ones. On 919 calculated states, most of them outside that fit, it misses the free energy's thermal part by 12% on average (about 13-fold in a rate at 280 °C), and by far more with bulky ligands, so it's shifted to match a like calculated state where there is one. Every site is taken to cover 0.2 nm², to match the calculated one, to ignore its neighbours and to trap each molecule that strikes it while it's empty. Desorption follows from that by detailed balance. “At once” marks a constant over kT/h, about 10¹³ s⁻¹, where this theory fails and no spread is given. A reaction's rate is how fast an unreacted site is converted for good, if that were its only reaction. A product can fall back until its by-product leaves, or until a further step uses it up, which is assumed to take a second. Only the time that a site spends unreacted is counted, so a rate can exceed that step's. The rate includes the wait for a molecule, so it can't exceed the collisions, and methods that all reach that limit may still differ on the barrier. Tunnelling, other conformers and a weakly bound molecule's free gliding are left out, so the spread isn't the whole error. These are single steps on an ideal face, and not rates of growth.", "celsius": [150, 250, 350, 450], "gas_pressure_Pa": 10, "log10_collisions_with_a_site_per_second": [4.2, 4.1, 4.1, 4.1], "the_whole_molecule": {"vibrations": "calculated", "entropy_of_adsorption_J_per_mol_K_at_250_C_and_1_bar": -170, "desorption": {"log10_prefactor_per_second_at_250_C": 16.8, "arrhenius_activation_energy_eV_at_250_C": {"r²SCAN+rVV10": 0.42, "optB88-vdW": 0.63, "HSE06-D3(BJ)": 0.6, "ωB97M-V": 0.48}, "log10_rate_constant_per_second": {"r²SCAN+rVV10": [11.7, 12.7, "at once", "at once"], "rev-vdW-DF2": [12.2, "at once", "at once", "at once"], "optB88-vdW": [9.3, 10.7, 11.7, 12.4], "HSE06-D3(BJ)": [9.6, 11.0, 11.9, 12.6], "ωB97M-V": [11.0, 12.2, 12.9, "at once"], "spread": [2.9, null, null, null]}}, "log10_share_of_sites_taken_if_it_did_not_react": {"r²SCAN+rVV10": [-7.5, -8.6, -9.3, -9.7], "rev-vdW-DF2": [-8.0, -9.0, -9.6, -10.0], "optB88-vdW": [-5.1, -6.6, -7.6, -8.3], "HSE06-D3(BJ)": [-5.4, -6.9, -7.8, -8.5], "ωB97M-V": [-6.8, -8.0, -8.8, -9.3], "spread": [2.9, 2.4, 2.0, 1.7]}}, "reactions": [{"equation": "O–H* + Si₂Cl₆ → O–Si(SiCl₃)Cl₂* + HCl", "vibrations": "calculated", "over_its_transition_state_from_the_bound_molecule": {"log10_prefactor_per_second_at_250_C": 11.0, "arrhenius_activation_energy_eV_at_250_C": {"r²SCAN+rVV10": 0.77, "rev-vdW-DF2": 0.77, "optB88-vdW": 0.83, "HSE06-D3(BJ)": 0.84, "ωB97M-V": 0.83}, "log10_rate_constant_per_second": {"r²SCAN+rVV10": [1.8, 3.6, 4.7, 5.6], "rev-vdW-DF2": [1.7, 3.5, 4.7, 5.6], "optB88-vdW": [1.1, 2.9, 4.2, 5.2], "HSE06-D3(BJ)": [1.0, 2.9, 4.2, 5.1], "ωB97M-V": [1.1, 3.0, 4.3, 5.2], "spread": [0.8, 0.7, 0.5, 0.5]}}, "log10_reverse_rate_constant_per_second": {"r²SCAN+rVV10": [-1.4, 0.9, 2.6, 3.7], "rev-vdW-DF2": [-1.0, 1.3, 2.8, 4.0], "optB88-vdW": [-2.3, 0.3, 2.0, 3.2], "HSE06-D3(BJ)": [-1.8, 0.6, 2.3, 3.5], "ωB97M-V": [-2.6, 0.0, 1.8, 3.1], "spread": [1.6, 1.3, 1.0, 0.9]}, "desorption_of_its_by_product": "at once", "log10_chance_that_a_colliding_molecule_reacts_before_it_leaves": {"r²SCAN+rVV10": [-9.9, -9.2, -8.6, -8.2], "rev-vdW-DF2": [-10.5, -9.6, -9.0, -8.5], "optB88-vdW": [-8.2, -7.8, -7.5, -7.2], "HSE06-D3(BJ)": [-8.7, -8.1, -7.8, -7.5], "ωB97M-V": [-9.9, -9.1, -8.6, -8.2], "spread": [2.3, 1.8, 1.5, 1.3]}, "log10_rate_per_site_per_second_if_it_were_the_only_reaction": {"r²SCAN+rVV10": [-5.7, -5.0, -4.5, -4.1], "rev-vdW-DF2": [-6.3, -5.5, -4.9, -4.5], "optB88-vdW": [-4.0, -3.6, -3.4, -3.1], "HSE06-D3(BJ)": [-4.5, -4.0, -3.7, -3.4], "ωB97M-V": [-5.7, -5.0, -4.5, -4.1], "spread": [2.3, 1.9, 1.5, 1.4]}}, {"equation": "O–H* + Si₂Cl₆ → O–SiCl₃* + SiHCl₃", "vibrations": "calculated and estimated", "over_its_transition_state_from_the_bound_molecule": {"log10_prefactor_per_second_at_250_C": 11.0, "log10_rate_constant_per_second": {"r²SCAN+rVV10": [-7.3, -3.8, -1.4, 0.3], "rev-vdW-DF2": [-6.7, -3.3, -1.0, 0.6], "optB88-vdW": [-6.7, -3.3, -1.0, 0.6], "HSE06-D3(BJ)": [-7.2, -3.7, -1.3, 0.4], "ωB97M-V": [-7.3, -3.8, -1.4, 0.3], "spread": [0.6, 0.5, 0.4, 0.3]}}, "log10_rate_per_site_per_second_if_it_were_the_only_reaction": {"r²SCAN+rVV10": [-14.8, -12.4, -10.7, -9.4], "rev-vdW-DF2": [-14.7, -12.3, -10.6, -9.4], "optB88-vdW": [-11.7, -9.9, -8.6, -7.6], "HSE06-D3(BJ)": [-12.6, -10.6, -9.2, -8.1], "ωB97M-V": [-14.1, -11.8, -10.2, -9.0], "spread": [3.1, 2.5, 2.1, 1.8]}}]}, "run_times": ["placing of the adsorbate's starts, by geometry alone: 3 s on 4 vCPUs (AMD EPYC).", "relaxations with a learned potential, and not DFT, 2 runs (117 atoms): 1 to 33 s each on one shared H100.", "anneals by molecular dynamics, and relaxations with a learned potential, and not DFT, 3 runs (112 to 117 atoms): 29 to 57 s each on one shared H100.", "search for poses with the learned potential PET-MAD-S 1.6.0 and D3 (117 atoms): 1,450 s on 16 vCPUs (AMD EPYC).", "r²SCAN+rVV10 relaxation, with the learned potential PET-MAD choosing the steps, 14 runs (109 to 117 atoms): 42 to 232 s each on 16 vCPUs (AMD EPYC, Intel Xeon).", "r²SCAN+rVV10 single point, with a search for lower electronic states, 16 runs (109 to 117 atoms): 48 to 192 s each on 16 vCPUs (AMD EPYC, Intel Xeon).", "r²SCAN+rVV10 relaxation of a molecule in the DFT code, with the learned potential PET-MAD choosing the steps, 3 runs (2 to 8 atoms): 33 to 61 s each on 8 vCPUs (Intel Xeon).", "r²SCAN+rVV10 single point of a molecule in the DFT code, with a search for lower electronic states, 3 runs (2 to 8 atoms): 45 to 100 s each on 8 vCPUs (Intel Xeon).", "search for the step's paths with the learned potential PET-MAD and D3(BJ), 2 runs (117 atoms): 4,031 to 4,720 s each on 16 vCPUs (AMD EPYC).", "first guesses at the step's saddles with the learned potential PET-MAD and D3(BJ), 2 runs (117 atoms): 366 to 696 s each on 16 vCPUs (AMD EPYC, Intel Xeon).", "searches for saddles and their ends with a learned potential, and not DFT, 6 runs (117 atoms): 35 to 524 s each on one shared H100.", "turning groups about their bonds, with no energies, 2 runs: 4 to 5 s each on 4 vCPUs (AMD EPYC).", "checks of the proposed structures with the learned potential PET-MAD and D3(BJ), 2 runs (117 atoms): 266 to 646 s each on 8 vCPUs (AMD EPYC).", "r²SCAN+rVV10 search for saddles and their ends in the DFT code, with the learned potential PET-MAD choosing the steps, 2 runs (117 atoms): 1,092 to 1,698 s each on 32 vCPUs (AMD EPYC, Intel Xeon).", "rev-vdW-DF2 single point of a molecule in the DFT code, with a search for lower electronic states, 3 runs (2 to 8 atoms): 38 to 56 s each on 8 vCPUs (Intel Xeon).", "optB88-vdW single point of a molecule in the DFT code, with a search for lower electronic states, 3 runs (2 to 8 atoms): 39 to 51 s each on 8 vCPUs (Intel Xeon).", "HSE06-D3(BJ) single point of a molecule in the DFT code, with a search for lower electronic states (8 atoms): 50 s on 16 vCPUs (Intel Xeon).", "ωB97M-V single point of a molecule in the DFT code, with a search for lower electronic states (8 atoms): 168 s on 16 vCPUs (Intel Xeon).", "HSE06-D3(BJ) single point of a molecule in the DFT code, with a search for lower electronic states, 2 runs (2 to 5 atoms): 35 to 62 s each on 8 vCPUs (Intel Xeon).", "ωB97M-V single point of a molecule in the DFT code, with a search for lower electronic states, 2 runs (2 to 5 atoms): 97 to 255 s each on 8 vCPUs (Intel Xeon).", "rev-vdW-DF2 single point, with a search for lower electronic states, 2 runs (109 to 117 atoms): 34 to 95 s each on 16 vCPUs (AMD EPYC, Intel Xeon).", "optB88-vdW single point, with a search for lower electronic states, 2 runs (109 to 117 atoms): 43 to 83 s each on 16 vCPUs (AMD EPYC, Intel Xeon).", "HSE06-D3(BJ) single point, with a search for lower electronic states (109 atoms): 16 s on one H200.", "ωB97M-V single point, with a search for lower electronic states (109 atoms): 32 s on one H200.", "rev-vdW-DF2 single points on 4 structures in the DFT code, with a search for lower electronic states, 2 runs (117 atoms): 172 to 453 s each on 16 vCPUs (AMD EPYC, Intel Xeon).", "optB88-vdW single points on 4 structures in the DFT code, with a search for lower electronic states, 2 runs (117 atoms): 185 to 395 s each on 16 vCPUs (AMD EPYC, Intel Xeon).", "HSE06-D3(BJ) single points on 4 structures in the DFT code, with a search for lower electronic states, 2 runs (117 atoms): 1,763 to 2,604 s each on 16 vCPUs (Intel Xeon).", "ωB97M-V single points on 4 structures in the DFT code, with a search for lower electronic states, 2 runs (117 atoms): 4,920 to 5,678 s each on 16 vCPUs (Intel Xeon).", "r²SCAN+rVV10 force constants by finite differences in the DFT code, 5 runs (109 to 117 atoms): 140 to 1,094 s each on 16 vCPUs (AMD EPYC, Intel Xeon).", "r²SCAN+rVV10 force constants by finite differences in the DFT code, 2 runs (2 to 8 atoms): 53 to 357 s each on 8 vCPUs (Intel Xeon).", "HSE06-D3(BJ) single point, with a search for lower electronic states (117 atoms): 226 s on 16 vCPUs (Intel Xeon).", "ωB97M-V single point, with a search for lower electronic states (117 atoms): 1,411 s on 16 vCPUs (Intel Xeon)."]}